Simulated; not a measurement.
{"formula": "Ba2Ag3SnBi4", "space_group": "P-4m2", "property": "Bader charges", "method": {"name": "r²SCAN+rVV10, with Bader's analysis of the density", "program": "our DFT code", "known_error": "In our tests on over 100 crystals, our DFT code's and VASP's mean charges of an element differed by 0.01 e in the median, and by about 0.3 e at most, in perchlorates, where our DFT code's match a calculation with all the electrons."}, "notes": ["Sites are numbered by element in the order of the structure's list, and are given only where an element's atoms differ by 0.05 e or more.", "A Bader charge is not an oxidation state: in a salt it's usually smaller, and in an alloy it also counts how the atoms share the space.", "Our own script averages the atoms' charges, and gives any maximum of the density on a bond between two like atoms of a non-metal or metalloid to those atoms.", "Electrons between the atoms, as in an electride, count as an atom's unless the density has a maximum there.", "The values leave out spin–orbit coupling."], "structure": {"cell": {"a": 5.206, "c": 11.247}, "sites": [["Ba", "2g", 0, 0.5, 0.2553], ["Ag", "1a", 0, 0, 0], ["Ag", "2g", 0, 0.5, 0.6179], ["Sn", "1b", 0.5, 0.5, 0], ["Bi", "1c", 0.5, 0.5, 0.5], ["Bi", "1d", 0, 0, 0.5], ["Bi", "2g", 0, 0.5, 0.8683]], "relaxed_in": "r²SCAN+rVV10", "starting_structure": "a calculated one from the Alexandria database"}, "values": {"mean_charges_e": {"Ba": 1.33, "Ag": -0.28, "Sn": -0.05, "Bi": -0.44}, "charges_of_unlike_sites_e": {"Ag1": -0.22, "Ag2": -0.3, "Bi1": -0.37, "Bi2": -0.37, "Bi3": -0.52}, "mean_basin_volumes_Å3": {"Ba": 30.2, "Ag": 24.7, "Sn": 30.1, "Bi": 35.1}}, "ground_state": {"method": "r²SCAN+rVV10", "program": "our DFT code", "energy_above_hull_meV_per_atom": 64, "magnetic_order": "none"}, "run_times": {"this_property": ["Our DFT code, r²SCAN+rVV10 single point with Bader charges (10 atoms, 294 k-points): 61 s on 4 vCPUs (AMD EPYC)."]}}